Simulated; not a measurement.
{"formula": "Sc4CuAgGa2", "space_group": "R-3m", "property": "orbital make-up of the electronic states", "method": {"name": "r²SCAN, with Löwdin's projections of the states", "program": "our DFT code", "known_error": "In our tests on 61 crystals, our DFT code and VASP agreed within 0.05 eV on a centre and 1 point on a share nine times in ten, but another choice of orbitals often changes a share by 10 to 60% of itself, and typically moves a centre by 0.1 eV, or by 0.3 for an early metal's d and 0.7 for a metal's p."}, "notes": ["Our DFT code projects the states on free atoms' orbitals, made orthogonal by Löwdin's method, and our own script averages over energy, so counts and shares are approximate.", "A shell's centre is the mean energy of the middle 80% of its filled states, over all its element's atoms, and its marks are the means around their 10% and 90% points. Its count includes its share of the bonds, so a formally empty shell has one too.", "Energies are from the Fermi level, and states are counted down to −12 eV, or −17 for Sc 3d, Ga 4s and Ga 4p. A shell may have gaps between its marks, so its centre is a mean and needn't be a level. Weight in a distant band can pull a mark far out, and the centre too.", "Densities of states are of both spins, and are converged to about 5%, except beside narrow peaks and in dips. Those at the Fermi level are averaged over about 0.1 eV, so beside a steep edge they take in its tail.", "The rest of the states lies in shells that aren't named, such as most elements' outer s, or in no orbital, as between the atoms. Most metals' empty p shells aren't projected on, so their neighbours' counts and shares take in part of that weight.", "The d shell of Sc is wide enough to take in part of the neighbours' states, so its weight in the filled states and at the Fermi level can be too high."], "values": {"filled_shells": {"Sc 3d": {"electrons_per_atom": 1.8, "centre_eV": -1.9, "lower_mark_eV": -5.1, "upper_mark_eV": -0.3}, "Cu 3d": {"electrons_per_atom": 9.7, "centre_eV": -3.23, "lower_mark_eV": -3.5, "upper_mark_eV": -2.6}, "Ag 4d": {"electrons_per_atom": 9.7, "centre_eV": -5.45, "lower_mark_eV": -5.7, "upper_mark_eV": -4.8}, "Ga 4s": {"electrons_per_atom": 1.3, "centre_eV": -6.61, "lower_mark_eV": -7.7, "upper_mark_eV": -3.4}, "Ga 4p": {"electrons_per_atom": 2.9, "centre_eV": -2.21, "lower_mark_eV": -4.7, "upper_mark_eV": -0.6}}, "states_at_the_fermi_level_per_eV_per_atom": 0.53, "mean_states_per_eV_per_atom_in_ranges_from_the_fermi_level": {"−1.5 to 0 eV": 0.58, "−0.3 to 0 eV": 0.42, "0 to 0.3 eV": 0.85, "0 to 1.5 eV": 0.91}, "shares_at_the_fermi_level_percent": {"Sc 3d": 79, "Ga 4p": 5, "Cu 3d": 2, "Ag 4d": 2, "the rest": 12}, "states_at_the_fermi_level_per_eV_per_atom_of_its_element": {"Sc 3d": 0.83, "Cu 3d": 0.1, "Ag 4d": 0.069, "Ga 4s": 0.007, "Ga 4p": 0.11}}, "structure": {"cell": {"a": 4.726, "c": 23.123}, "sites": [["Sc", "6c", 0, 0, 0.1215], ["Sc", "6c", 0, 0, 0.3718], ["Cu", "3a", 0, 0, 0], ["Ag", "3b", 0, 0, 0.5], ["Ga", "6c", 0, 0, 0.2487]], "relaxed_in": "r²SCAN", "starting_structure": "a calculated one from the Alexandria database"}, "ground_state": {"method": "r²SCAN", "program": "our DFT code", "energy_above_hull_meV_per_atom": 10, "magnetic_order": "none"}, "notes_on_the_results": {"notes": ["Within 1.5 eV of the Fermi level the density of states, per eV and atom and averaged over about 0.1 eV, is highest (1.26) at +1.15 eV. Within 1.5 eV of the Fermi level it is lowest (0.39) at −0.15 eV."]}, "run_times": {"this_property": ["Our DFT code, r²SCAN single point with density of states (8 atoms, 9×9×9 k-mesh, 16×16×16 k-mesh for the density of states): 24 s on 16 vCPUs (AMD EPYC)."]}}